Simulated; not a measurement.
{"step": "Ir(hfac)(CO)2* → Ir(hfac)(CO)* + CO*", "covered_by": "hfac*, 2 in the cell, or 1.2 a nm²", "abbreviations": {"hfac": "hexafluoroacetylacetonate, C5HO2F6"}, "face": "Ir(111)", "about": "Part of a network of reactions for the thermal atomic layer deposition of Ir on itself. The slab was cut from the crystal at rev-vdW-DF2's lattice (a = 3.859 Å), and is 11.1 Å thick, with its lowest 67% of atoms held. In rev-vdW-DF2's tests of this slab with Cl, CO and an adatom, a finer k-mesh than the energies' moved an energy of adsorption by up to 0.02 eV (1.0%), a wider cell (where the site was the same) by 0.05 eV (2.3%), and more held layers by 0.06 eV (2.9%), where the percentages are of those energies' mean size.", "method": "Plane-wave PAW DFT in our DFT code. rev-vdW-DF2 made the structures and vibrations, from starts that learned potentials proposed, and r²SCAN+rVV10, optB88-vdW and RPBE are single points on those structures. optB88-vdW is close kin to rev-vdW-DF2, so their agreement shows little. RPBE has no dispersion, so it binds large fragments too weakly, to the slab and to each other. A star marks what is adsorbed. Energies are electronic, with no zero-point energy unless they say so. PET-MAD ran with D3 dispersion. The slab is Ir150, with its lowest 100 atoms held, in a cell of 1.61 nm² by 30 Å, with a dipole correction. Its k-mesh is 2×2 shifted for structures and 3×3 shifted for energies, which are extrapolated from a Gaussian smearing of 0.2 eV. Each energy had a search for lower electronic states. rev-vdW-DF2's also tested for a magnet, and the other methods have spin only where it found one. In a bond or a structure the slab's atoms are marked (s) and the layer's (l), and z is from the slab's highest atom under the layer alone. Atoms count as bonded within 1.22 times the sum of their covalent radii plus 0.1 Å, and hollows of different stacking aren't told apart. Wavenumbers are with the slab held still, so by the reduced mass the stretch of a bond to one of its atoms is too low, by up to about half where that atom is much the lighter. The layer is held still too, so the stretch of a heavy atom's bond to one of its light atoms can be several times too low. The layer's copies are spectators, and whatever the equation names is added to them. Every structure has that same count, which stay whole on the slab but are arranged anew, and its energy is taken against the layer alone, as its own search arranged it, which needn't be the lowest way. What is added can squeeze the spectators into the rest of a small cell, which can cost more than on a wide face at this coverage. Only a metal atom that is added, bare or in a complex, may bond to spectators, and not if one of its ligands is their like. Any other bond to one counts as another species, and so as another step. Whether such a layer would form, or last at a process's temperature, isn't tested here. Each reactant and product is at its lowest found, in a cell of its own with the whole layer. But Ir(hfac)(CO)2* was sought by landing the free molecule, so a lower form may lie behind a barrier. A path may pass through such a form, and the values still count from the given one.", "the_layer_alone_in_rev-vdW-DF2": {"copies_by_their_bonds": {"C to 1 Ir (×2); O to 1 Ir (×2)": 2}}, "search": "The learned potential PET-MAD began 18 scans and 40 guesses with the bonds half made, tried tops in 64 further arrangements of the spectators, and refined the lowest. DFT tried 3 of its lowest paths, and a lower one may exist. Moves between sites, of the spectators too, are taken to be faster than the step.", "known_errors": ["Against 15 barriers of small molecules on Ru, Rh, Ir and NiAl, derived from measurements (three are those of functionals that match molecular beams, one of them RPBE), the mean absolute error was 0.41 eV (46% of the mean size) in rev-vdW-DF2, 0.50 (55%) in r²SCAN+rVV10, 0.35 (39%) in optB88-vdW and 0.16 (18%) in RPBE. On average rev-vdW-DF2 put the 7 from the gas 0.56 eV (77%) too low, the 5 splittings on the surface 0.29 eV (31%) too low and the 3 recombinations 0.28 eV (22%) too high. In rev-vdW-DF2, 29 differences between them of over 0.2 eV (0.87 on average) were 58% off, and 86% had the right sign. So rev-vdW-DF2 missed our pass mark (0.2 eV and 25%, with differences under 50% off and 85% right in sign). RPBE met it. Trends between faces are barely tested. No measured case had a halogen, a precursor or a large ligand, or was on Mo or a silicide.", "In all 26 whole reactions that were checked against tabulated enthalpies (of metal halides, carbonyls and RuO₄), all four methods put the way from the gaseous precursor to the film too far uphill, by a mean 1.6 to 1.9 eV a molecule (47% to 57% of the mean size). Their spread doesn't show this error, and how it's shared among the steps is unknown.", "That check is of clean faces. Among spectators only two values were checked, water's binding among O on Ru and CO's barrier to burning among O on Rh (with 0.44 of a layer, against the measured 0.5), and the mean absolute error was 0.18 eV (20% of the mean size) in rev-vdW-DF2, 0.33 (37%) in r²SCAN+rVV10, 0.18 (21%) in optB88-vdW and 0.27 (30%) in RPBE. These are too few for a pass.", "A lower arrangement may exist. A fragment that is no step's reactant has seldom had such a start.", "Of 161 random states and tops on covered faces, a search twice as long from another seed found one lower by over 0.1 eV for 29 (18%), by 1.12 eV at most, and only a higher one for 25. It found one for 1 of the 2 that had none.", "In 14 random cases with no spin in the narrower cells, VASP's r²SCAN+rVV10 gave the saddles' heights over their two ends within 0.008 eV of this program's on average (1.0% of their mean size), and 0.04 eV at worst."], "outcome": "The top is a saddle that was converged on DFT's forces, with a negative curvature along its mode. DFT relaxations from its two sides gave the structures before and after it. Those could stop at 0.05 eV/Å, so either may be a shelf and no true minimum.", "top_above_the_reactants_eV": {"covered": {"rev-vdW-DF2": 0.38, "r²SCAN+rVV10": 0.17, "optB88-vdW": 0.4, "RPBE": 1.3, "range": "1.13 eV, 201% of their mean size (0.23 eV without RPBE)"}, "clean": {"rev-vdW-DF2": 0.32, "r²SCAN+rVV10": 0.28, "optB88-vdW": 0.3, "RPBE": 0.22}}, "top_above_the_free_molecule_eV": {"covered": {"rev-vdW-DF2": -2.47, "r²SCAN+rVV10": -3.35, "optB88-vdW": -2.65, "RPBE": 0.82, "range": "4.17 eV, 180% of their mean size (0.88 eV without RPBE)", "signs": "differ, but only by RPBE's"}, "clean": {"rev-vdW-DF2": -2.53, "r²SCAN+rVV10": -3.34, "optB88-vdW": -2.54, "RPBE": 0.15}}, "rise_of_the_top_from_the_clean_face_eV": {"rev-vdW-DF2": 0.06, "r²SCAN+rVV10": -0.01, "optB88-vdW": -0.1, "RPBE": 0.66, "range": "0.76 eV, 366% of their mean size (0.16 eV without RPBE)", "signs": "differ"}, "entrance": "PET-MAD pressed the molecule through the layer onto the slab and lifted it off in several ways, and DFT relaxed only the highest point of the lowest one or two, with the height of its centre held and springs that keep its bonds from stretching far, which can raise it. A point whose layer then moved by over 0.8 Å is passed over, so the easiest way in may be lower. It lay 5.6 Å from the slab, and at -0.22 eV against the free molecule in rev-vdW-DF2. So no clear barrier over the gas was seen, but the potential may hide one further in. The layer moved by up to 0.4 Å in that relaxation, so a point further in may lie higher.", "rates": {"about": "By transition-state theory, at kT/h over the highest in free energy of the top and the two sides, with no tunnelling, diffusion or count of equivalent paths. Where two fragments meet, a constant is per site, and is to be multiplied by both coverages. The adsorbate's atoms vibrate harmonically on a rigid slab, with imaginary modes and those under 50 cm⁻¹ raised to that, which understates the entropy of what is loosely bound. They leave out the layer's own vibrations and the entropy of its arrangements. The products apart have no energy here, so no rise to them is counted.", "°C": [200, 300, 400], "forward": {"rev-vdW-DF2_zero_point_change_to_the_top_eV": -0.05, "rev-vdW-DF2_prefactor_over_the_top_at_300_°C_per_s": "1.1e+12", "log10_rate_constant_per_s": {"rev-vdW-DF2": [8.5, 9.1, 9.6], "r²SCAN+rVV10": [10.8, 11.0, 11.2], "optB88-vdW": [8.3, 9.0, 9.5], "RPBE": [-1.3, 1.0, 2.7], "range": [12.1, 10.0, 8.5], "range_without_RPBE": [2.5, 2.0, 1.7]}}, "from_the_gas": {"about": "Of an ideal gas that is trapped at every collision, and then either leaves or takes this step, on 15 sites a nm². It assumes a free way to where the path begins, which may be a ready hole in the layer, so the real chance may be orders of magnitude lower.", "collisions_per_site_and_s_at_10_Pa": [3800.0, 3400.0, 3200.0], "log10_chance_per_collision_if_the_way_in_is_free": {"rev-vdW-DF2": [0.0, 0.0, 0.0], "r²SCAN+rVV10": [0.0, 0.0, 0.0], "optB88-vdW": [0.0, 0.0, 0.0], "RPBE": [-15.9, -14.3, -13.2], "range": [15.9, 14.3, 13.2], "range_without_RPBE": [0.0, 0.0, 0.0]}}}, "in_rev-vdW-DF2": {"apart": {"Ir(hfac)(CO)2*": "Ir to 3 Ir; C to 1 Ir (×2)"}, "along_the_path": {"before": {"eV_against_the_top_on_the_structures_mesh": -0.25, "parting_Ir1–C2_Å": 2.15, "bonded": "Ir to 3 Ir; C to 1 Ir (×3); O to 1 Ir"}, "top": {"eV_against_the_top_on_the_structures_mesh": 0.0, "parting_Ir1–C2_Å": 2.94, "bonded": "Ir to 3 Ir; C to 1 Ir (×3); O to 1 Ir"}, "after": {"eV_against_the_top_on_the_structures_mesh": -0.19, "parting_Ir1–C2_Å": 3.31, "bonded": "Ir to 3 Ir; C to 2 Ir; O to 1 Ir; C to 1 Ir (×2)"}}, "at_the_top": {"bonds_to_the_slab_Å": {"Ir1–Ir(s)": [2.58, 2.77, 2.99], "C2–Ir(s)": [1.88], "O6–Ir(s)": [2.08], "C7–Ir(s)": [2.16], "C8–Ir(s)": [2.21]}, "own_bonds_Å": {"C2–O3": 1.17, "Ir1–C4": 1.82, "C4–O5": 1.16, "Ir1–O6": 2.14, "O6–C7": 1.43, "C7–C8": 1.52, "C8–C10": 1.45, "Ir1–O11": 2.04, "C10–O11": 1.26, "C10–C12": 1.54, "C12–F13": 1.36, "C12–F14": 1.35, "C12–F15": 1.33, "C7–C16": 1.54, "C16–F17": 1.35, "C16–F18": 1.36, "C16–F19": 1.35}, "bader_charge_e": -0.56, "bader_charges_e": {"Ir1": 0.7, "C2": 0.89, "O3": -1.07, "C4": 0.97, "O5": -1.08, "O6": -0.96, "C7": 0.39, "C8": -0.1, "C10": 0.84, "O11": -1.01, "C12": 1.78, "F13": -0.63, "F14": -0.6, "F15": -0.62, "C16": 1.75, "F17": -0.63, "F18": -0.61, "F19": -0.63}, "work_function_eV": {"the_layer_alone": 6.06, "with_it": 6.01}, "wavenumbers_cm-1": "172i 53 58 65 65 68 70 71 83 92 98 102 127 156 174 190 206 215 236 264 277 340 381 388 443 446 472 473 498 501 509 518 536 556 573 584 633 680 703 750 776 851 890 995 1017 1053 1064 1092 1113 1142 1175 1223 1351 1512 1924 2005 2961", "to_the_nearest_spectators_Å": ["F13–H(l) 2.35", "F13–H(l) 2.39"], "structure_Å": "Ir1 0.00 0.00 2.23; C2 2.84 0.58 1.78; O3 3.27 0.55 2.87; C4 -0.07 1.71 2.84; O5 -0.15 2.75 3.35; O6 0.23 -2.10 1.91; C7 -0.80 -3.09 1.96; C8 -2.18 -2.46 2.08; H9 -2.94 -3.24 2.22; C10 -2.38 -1.41 3.06; O11 -1.60 -0.49 3.39; C12 -3.67 -1.48 3.91; F13 -4.75 -1.74 3.13; F14 -3.55 -2.49 4.80; F15 -3.90 -0.35 4.58; C16 -0.48 -4.03 3.13; F17 -1.43 -4.99 3.27; F18 -0.44 -3.33 4.30; F19 0.72 -4.64 3.00; Ir(s) 0.47 -1.78 -0.13; Ir(s) -0.91 0.65 -0.10; Ir(s) 1.80 0.63 0.22; Ir(s) -0.89 -4.08 0.04; Ir(s) -2.35 -1.77 -0.01; H(l) -6.35 -3.39 2.63; H(l) -5.84 0.34 2.66"}}, "run_times": ["a search for a fragment's layers with the learned potential PET-MAD (234 atoms): 5,997 s on 16 vCPUs (AMD EPYC).", "anneals by molecular dynamics, and relaxations with a learned potential, and not DFT (178 atoms): 130 s on one shared H100.", "relaxations with a learned potential, and not DFT (178 atoms): 2 s on one shared H100.", "rev-vdW-DF2 relaxation of a slab in our DFT code, 4 runs (178 atoms): 619 to 1,157 s each on 16 vCPUs (AMD EPYC).", "a run of our DFT code that needed more memory, 3 runs (178 to 197 atoms): 281 to 409 s each on 16 vCPUs (AMD EPYC).", "a run of our DFT code that needed more memory (178 atoms): 1,292 s on 32 vCPUs (AMD EPYC).", "rev-vdW-DF2 single point on a slab in our DFT code, with a search for lower electronic states (178 atoms): 1,081 s on 60 vCPUs (Intel Xeon).", "a search for a fragment's poses with the learned potential PET-MAD (169 atoms): 2,943 s on 16 vCPUs (AMD EPYC).", "a search for a step's saddles with the learned potential PET-MAD, 2 runs (169 to 197 atoms): 1,190 to 4,022 s each on 16 vCPUs (AMD EPYC, Intel Xeon).", "a search for a fragment's poses among spectators with the learned potential PET-MAD (197 atoms): 3,248 s on 16 vCPUs (AMD EPYC).", "rev-vdW-DF2 search for a saddle and its ends in our DFT code, with the learned potential PET-MAD choosing the steps (197 atoms): 2,774 s on 16 vCPUs (AMD EPYC).", "rev-vdW-DF2 single point on a slab in our DFT code, with a search for lower electronic states, 2 runs (178 to 197 atoms): 1,069 to 1,145 s each on 32 vCPUs (AMD EPYC).", "r²SCAN+rVV10 single point on a slab in our DFT code, with a search for lower electronic states, 2 runs (178 to 197 atoms): 672 to 1,202 s each on 16 vCPUs (AMD EPYC).", "optB88-vdW single point on a slab in our DFT code, with a search for lower electronic states, 2 runs (178 to 197 atoms): 247 to 447 s each on 16 vCPUs (AMD EPYC, Intel Xeon).", "RPBE single point on a slab in our DFT code, with a search for lower electronic states, 2 runs (178 to 197 atoms): 245 to 313 s each on 16 vCPUs (AMD EPYC, Intel Xeon).", "rev-vdW-DF2 single point on a slab in our DFT code, with a search for lower electronic states (178 atoms): 206 s on 16 vCPUs (Intel Xeon).", "rev-vdW-DF2 force constants of an adsorbate by finite differences in our DFT code, 4 runs (197 atoms): 1,996 to 3,594 s each on 16 vCPUs (AMD EPYC, Intel Xeon)."]}